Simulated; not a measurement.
{"formula": "CaLaPd8B2", "space_group": "P6/mmm", "property": "electric field gradients and quadrupole couplings", "method": {"name": "r²SCAN", "program": "our DFT code", "known_error": "In our tests on 74 crystals, 83 quadrupole couplings of various elements lay typically 10% from the measured ones, and within 25% four times in five, though small ones can be far off."}, "notes": ["The gradients are for atoms at rest. Vzz is the tensor's principal value of largest size. A coupling is the size of eQVzz/h, for the isotope's tabulated quadrupole moment Q (Stone, IAEA, INDC(NDS)-0833, 2021). A site's number counts its element's sites in the structure's order."], "caution": "Some of these results are doubtful; see the notes after them.", "structure": {"cell": {"a": 5.478, "c": 7.578}, "sites": [["Ca", "1a", 0, 0, 0], ["La", "1b", 0, 0, 0.5], ["Pd", "2c", "1/3", "2/3", 0], ["Pd", "6i", 0.5, 0, 0.3027], ["B", "2d", "1/3", "2/3", 0.5]], "relaxed_in": "r²SCAN", "starting_structure": "a calculated one, made by putting other elements into a structure from the Materials Project or the Crystallography Open Database and relaxing it with the learned potential PET-OMat"}, "values": {"sites": {"Ca": {"Vzz_1e21_V_per_m2": 3.2, "asymmetry": 0.0, "isotope": "43Ca", "quadrupole_coupling_size_MHz": 3.16, "highest_NQR_line_MHz": 0.676}, "La": {"Vzz_1e21_V_per_m2": 16.6, "asymmetry": 0.0, "isotope": "139La", "quadrupole_coupling_size_MHz": 82.9, "highest_NQR_line_MHz": 17.8}, "Pd1": {"Vzz_1e21_V_per_m2": -5.31, "asymmetry": 0.0, "isotope": "105Pd", "quadrupole_coupling_size_MHz": 84.7, "highest_NQR_line_MHz": 25.4}, "Pd2": {"Vzz_1e21_V_per_m2": -10.4, "asymmetry": 0.74, "isotope": "105Pd", "quadrupole_coupling_size_MHz": 166, "highest_NQR_line_MHz": 45.9}, "B": {"Vzz_1e21_V_per_m2": -0.62, "asymmetry": 0.0, "Vzz_axis": "along c", "isotope": "11B", "quadrupole_coupling_size_MHz": 0.607, "highest_NQR_line_MHz": 0.303}}}, "ground_state": {"method": "r²SCAN", "program": "our DFT code", "energy_above_hull_meV_per_atom": 70, "magnetic_order": "none"}, "notes_on_the_results": {"notes": ["By Löwdin's projections, B's p orbital along the axis of Vzz holds 0.93 electrons, and the two across it 0.77 each on average. These counts move charge from anions to cations, so they compare only between sites with like neighbours, and to about 0.03 electron. In our tests an imbalance of under 0.2 electron followed the gradient poorly.", "The gradient at Pd1 and Pd2 is what is left of large parts that cancel. In our repeats of gradients over 0.3 × 10²¹ V/m² that passed our other checks, our DFT code's and VASP's sizes differed by over a quarter at 3 of 36 sites of Pd and 12 of 55 of Pt.", "At Ca, La, Pd1 and Pd2, a coarser mesh of k-points may change the gradient by up to a quarter, or by 0.04 × 10²¹ V/m² where it is small.", "The remaining notes are on the crystal's structure and ground state.", "The crystal lies 70 meV per atom above another structure of this formula, one from OQMD in space group P6/mmm too but with its atoms arranged differently."]}, "run_times": {"this_property": ["Our DFT code, r²SCAN single point with electric field gradients (12 atoms, 1,296 k-points): 22 s on 16 vCPUs (Intel Xeon).", "Our DFT code, r²SCAN single point with electric field gradients (12 atoms, 567 k-points): 20 s on 4 vCPUs (Intel Xeon).", "Our DFT code, r²SCAN single point (12 atoms, 567 k-points): 22 s on 4 vCPUs (AMD EPYC).", "Together these used 8.7 vCPU-minutes."]}}